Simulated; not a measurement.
{"formula": "MgSc2V2O8", "space_group": "C2", "property": "orbital make-up of the electronic states", "method": {"name": "r²SCAN+U (U = 1 eV on V), with Löwdin's projections of the states", "program": "our DFT code", "known_error": "In our tests on eleven compounds of Cr to Ni, VASP's U, which acts on other orbitals than our DFT code's, gave the d states 1 to 9 points more of the valence edge, in one made the lowest empty state another band's, and moved the d states' centre up by up to 0.4 eV and the anion's p down by up to 0.6 in the five where those were compared, while another choice of orbitals often changes a share by 10 to 60% of itself."}, "notes": ["Our DFT code projects the states on free atoms' orbitals, made orthogonal by Löwdin's method, and our own script averages over energy, so counts and shares are approximate.", "A shell's centre is the mean energy of the middle 80% of its filled states, over all its element's atoms, and its marks are the means around their 10% and 90% points. Its count includes its share of the bonds, so a formally empty shell has one too.", "What a shell has below the lowest energy that is counted, as in the 2s bands of N, O and F, is left out, so its count can be short.", "Energies are from the valence-band top, and states are counted down to −12 eV. A shell may have gaps between its marks, so its centre is a mean and needn't be a level. Weight in a distant band can pull a mark far out, and the centre too.", "The U lowers the filled states of the shell that it acts on and raises the empty ones, so these figures depend on its size.", "The shares of the highest filled and the lowest empty state are means over any states that are degenerate with them. Those within 0.3 eV can differ, since a flatter band nearby can outweigh that state.", "The rest of the states lies in shells that aren't named, such as most elements' outer s, or in no orbital, as between the atoms. Most metals' empty p shells aren't projected on, so their neighbours' counts and shares take in part of that weight.", "The d shell of Sc is wide enough to take in part of the neighbours' states, so its weight in the filled states can be too high.", "The remaining notes are on the crystal's structure and ground state.", "r²SCAN+U can choose the wrong magnetic order, or give one to a crystal that really has none.", "A U can give moments to a compound with one d electron that really has none, as it does the metal SrVO₃, and VO₂, whose ions really pair."], "caution": "The crystal's structure or ground state is in some doubt; see the notes after the results.", "structure": {"cell": {"a": 6.121, "b": 14.145, "c": 4.856, "beta": 128.62}, "sites": [["Mg", "2a", 0, 0, 0], ["Sc", "2a", 0, 0.3222, 0], ["Sc", "2b", 0, 0.6629, 0.5], ["V", "2a", 0, 0.8046, 0], ["V", "2b", 0, 0.1639, 0.5], ["O", "4c", 0.1892, 0.0812, 0.4232], ["O", "4c", 0.2207, 0.8966, 0.007], ["O", "4c", 0.2389, 0.2033, 0.976], ["O", "4c", 0.2377, 0.7715, 0.4794]], "relaxed_in": "r²SCAN+U (U = 1 eV on V)", "starting_structure": "a calculated one from the Materials Project"}, "values": {"filled_shells": {"Sc 3d": {"electrons_per_atom": 1.2, "centre_eV": -4.39, "lower_mark_eV": -6.0, "upper_mark_eV": -2.7}, "V 3d": {"electrons_per_atom": 2.9, "centre_eV": -3.87, "lower_mark_eV": -5.9, "upper_mark_eV": -0.3}, "O 2p": {"electrons_per_atom": 5.0, "centre_eV": -3.91, "lower_mark_eV": -5.8, "upper_mark_eV": -2.4}}, "shares_within_0.3_eV_of_the_valence_band_top_percent": {"V 3d": 67, "O 2p": 29, "Sc 3d": 2, "the rest": 3}, "shares_within_0.3_eV_of_the_conduction_band_bottom_percent": {"V 3d": 76, "O 2p": 18, "Sc 3d": 3, "the rest": 2}, "shares_of_the_highest_filled_state_percent": {"V 3d": 63, "O 2p": 33, "Sc 3d": 1, "the rest": 3}, "shares_of_the_lowest_empty_state_percent": {"V 3d": 75, "O 2p": 15, "Sc 3d": 8, "the rest": 3}, "other_spins_edge_below_the_valence_band_top_eV": 1.89, "other_spins_edge_above_the_conduction_band_bottom_eV": 0.75, "top_and_bottom_have_opposite_spins": false}, "ground_state": {"method": "r²SCAN+U", "program": "our DFT code", "energy_above_hull_meV_per_atom": 83, "magnetic_order": "ferromagnetic", "kind_of_order_is_decided_in_this_method": false}, "notes_on_the_results": {"notes": ["The remaining notes are on the crystal's structure and ground state.", "Learned potentials relaxed some other structures of this formula and put them higher, and DFT didn't calculate them, so one may still be lower.", "The magnetic order is undecided, since the lowest states are too close to rank with confidence.", "The electrons with a U may settle in several states, and this is the lowest that a search found in this cell."]}, "run_times": {"this_property": ["Our DFT code, r²SCAN+U single point with density of states (13 atoms, 6×6×6 k-mesh, 13×13×13 k-mesh for the density of states, spin-polarised): 2.6 min on 16 vCPUs (AMD EPYC)."]}}